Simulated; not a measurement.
{"formula": "Ba9In4N", "space_group": "I4/m", "property": "electric field gradients and quadrupole couplings", "method": {"name": "r²SCAN", "program": "dft", "known_error": "These runs use the DFT code's usual PAW data, as the ground state did."}, "notes": ["The gradients are for atoms at rest. Vzz is the tensor's principal value of largest size. A coupling is the size of eQVzz/h, for the isotope's tabulated quadrupole moment Q (Stone, IAEA, INDC(NDS)-0833, 2021). A site's number counts its element's sites in the structure's order.", "Spin–orbit coupling is left out, which can move the gradients at and beside In. In our tests it moved some heavy elements' by next to nothing, and Bi's in Bi₂Se₃ by over half.", "The gradients are those of the magnetic state, whose order, uneven filling of the orbitals or slight distortion can give a site a gradient or an asymmetry that the structure's symmetry forbids. Where it makes a site's atoms differ, the largest is given. An NQR line leaves out the hyperfine field of that order, which would split it."], "caution": "Some of these results are doubtful; see the notes after them.", "structure": {"cell": {"a": 14.096, "c": 5.958}, "sites": [["Ba", "2a", 0, 0, 0], ["Ba", "8h", 0.1126, 0.3614, 0], ["Ba", "8h", 0.3331, 0.5898, 0], ["In", "8h", 0.1123, 0.7583, 0], ["N", "2b", 0, 0, 0.5]], "relaxed_in": "r²SCAN", "starting_structure": "a calculated one, made by putting other elements into a structure from the Materials Project or the Crystallography Open Database and relaxing it with the learned potential PET-OMat"}, "values": {"sites": {"Ba1": {"Vzz_1e21_V_per_m2": -13.1, "asymmetry": 0.0, "isotope": "137Ba", "quadrupole_coupling_size_MHz": 74.7, "highest_NQR_line_MHz": 37.3}, "Ba2": {"Vzz_1e21_V_per_m2": 4.17, "asymmetry": 0.93, "isotope": "137Ba", "quadrupole_coupling_size_MHz": 23.8, "highest_NQR_line_MHz": 13.5}, "Ba3": {"Vzz_1e21_V_per_m2": -15.8, "asymmetry": 0.43, "isotope": "137Ba", "quadrupole_coupling_size_MHz": 90.4, "highest_NQR_line_MHz": 46.5}, "In": {"Vzz_1e21_V_per_m2": 3.3, "asymmetry": 0.09, "Vzz_axis": "at right angles to c", "isotope": "115In", "quadrupole_coupling_size_MHz": 61.7, "highest_NQR_line_MHz": 10.3}, "N": {"Vzz_1e21_V_per_m2": 1.8, "asymmetry": 0.0, "isotope": "14N", "quadrupole_coupling_size_MHz": 0.89, "highest_NQR_line_MHz": 0.668}}}, "ground_state": {"method": "r²SCAN", "program": "dft", "energy_above_hull_meV_per_atom": 18, "magnetic_order": "antiferromagnetic"}, "notes_on_the_results": {"notes": ["Among the atoms of In, Vzz lies along 2 different directions.", "By Löwdin's projections in the DFT code, In's p orbital along the axis of Vzz holds 0.73 electrons, and the two across it 0.79 each on average. These counts move charge from anions to cations, so they compare only between sites with like neighbours, and to about 0.03 electron. In our tests an imbalance of under 0.2 electron followed the gradient poorly.", "At Ba1, Ba2, Ba3 and N, a coarser mesh of k-points may change the gradient by up to a quarter, or by 0.04 × 10²¹ V/m² where it is small.", "Where the asymmetry is near 1, Vzz's sign and axis say little.", "The remaining notes are on the crystal's structure and ground state.", "DFT often gives a metal weak moments that the real one lacks, so this one's may not be real."]}, "run_times": {"this_property": ["r²SCAN single point with electric field gradients (14 atoms, 375 k-points, spin-polarised): 3.0 min on 16 vCPUs (Intel Xeon).", "r²SCAN single point with electric field gradients on a coarser k-mesh as a check (14 atoms, 160 k-points, spin-polarised): 7.6 min on 4 vCPUs (Intel Xeon).", "r²SCAN single point, 2 runs (14 atoms, 160 k-points, spin-polarised): 2.9 to 5.4 min each on 16 vCPUs (AMD EPYC).", "Together these used 3.5 vCPU-hours."]}}